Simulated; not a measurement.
{"formula": "TiFeNi2", "space_group": "P4/mmm", "property": "magnetic ground state among collinear orders", "method": {"name": "r²SCAN", "program": "dft", "known_error": "On metals of V to Ni other than oxides and halides in our tests, it told rightly whether a magnet has a net moment or is an antiferromagnet in 82 of 96, made strong magnets' net moments 14% too large on average, and gave moments to 13 of 22 that have no magnetic order. Its competing phases and elements may have used any of our builds. Put on one zero, their energies agreed within 0.13 meV per atom in nine of ten, but about one magnetic run in fifty ended in another state."}, "notes": ["The moments are spins alone, and a site's is that within a sphere whose radius is about 0.4 of its atom's shortest bond.", "Moments that are too large can reverse the polarisation's sign, as they do in iron.", "r²SCAN puts the magnetic metals Cr, Fe and Co too low in energy beside many of their compounds, so one that has been made can seem unstable, most of all where that element is among its competing phases.", "In our tests r²SCAN made most magnetic metals' net moments too large, a few by over half. A weak moment can be several times too large, and even a large one may not be real."], "caution": "Some of these results are doubtful; see the notes after them.", "structure": {"cell": {"a": 3.587, "c": 3.657}, "sites": [["Ti", "1a", 0, 0, 0], ["Fe", "1c", 0.5, 0.5, 0], ["Ni", "2e", 0, 0.5, 0.5]], "relaxed_in": "r²SCAN", "starting_structure": "a calculated one from the Alexandria database"}, "values": {"magnetic_order": "ferrimagnetic", "kind_of_order_is_decided_in_this_method": true, "net_moment_μB_per_formula_unit": 1.86, "magnetisation_T": 0.46, "site_moments_μB": {"Ti": -0.62, "Fe": 2.37, "Ni": 0.26}, "spin_polarisation_at_fermi_level_percent": -87, "list_of_orders": [{"order": "parallel spins on Fe with Ti opposed", "energy_meV_per_magnetic_atom": 0}, {"order": "spins opposed in none of the Fe–Fe pairs at 3.59 Å and half at 3.66 Å", "energy_meV_per_magnetic_atom": 98}, {"order": "spins opposed in none of the Fe–Fe pairs at 3.59 Å and all at 3.66 Å", "energy_meV_per_magnetic_atom": 183}, {"order": "spins opposed in half of the Fe–Fe pairs at 3.59 Å and none at 3.66 Å", "energy_meV_per_magnetic_atom": 229}, {"order": "spins opposed in all of the Fe–Fe pairs at 3.59 Å and none at 3.66 Å", "energy_meV_per_magnetic_atom": 267}]}, "ground_state": {"method": "r²SCAN", "program": "dft", "energy_above_hull_meV_per_atom": 68}, "notes_on_the_results": {"notes": ["By their coarse meshes of k-points, the list's energies can be several meV off.", "The polarisation is averaged over about 0.1 eV, and is negative since it favours the minority spin.", "This is the lowest state found from 13 collinear starts. The list's distances and energies, per Fe, are from rougher runs with fewer k-points, on the structure relaxed from parallel spins. With the two compared states relaxed and with the full k-points, the best other state of short period whose large spins aren't parallel (spins opposed in none of the pairs at 3.59 Å and all at 3.66 Å) lies 183 meV per Fe higher. An order that turns over less often, as with two layers up and two down, or unevenly, as with one spin in four, lies closer to parallel spins, at +98 meV per Fe in the rougher runs, but isn't counted as the best other state. The list leaves out further states, from +286 up."]}}